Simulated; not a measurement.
{"formula": "Mg2ZnF6", "space_group": "Pnnm", "property": "spin–orbit splittings at the band edges", "method": {"name": "r²SCAN with spin–orbit coupling", "program": "dft", "known_error": "In our tests on 11 semiconductors with no atom heavier than tellurium, r²SCAN's split-off energies were typically 5% under the measured ones (in Carrier and Wei, arXiv:cond-mat/0403409), while its gaps are usually too narrow, and its spin splittings have had only one test against measurement (Sakano et al., arXiv:1205.3005)."}, "notes": ["The bands, and so the gap, were made self-consistent with spin–orbit coupling, with no atom moved.", "The crystal has an inversion, which with time reversal keeps every level twofold, so no band's spins are split.", "Coordinates of k are in the reciprocal axes of the conventional cell.", "The remaining notes are on the crystal's structure and ground state.", "The gap of a halide in r²SCAN is typically 25 to 35% too narrow, by our tests."], "values": {"r²SCAN_gap_without_the_coupling_eV": 6.14, "r²SCAN_gap_with_the_coupling_eV": 6.14, "valence_top_at": "zone-boundary point k = (0.5, 0, 0.5)", "conduction_bottom_at": "Γ", "valence_spin_splitting_meV": 0, "valence_spin_splitting_coefficient_α_eV_Å": 0, "conduction_spin_splitting_meV": 0, "conduction_spin_splitting_coefficient_α_eV_Å": 0}, "structure": {"cell": {"a": 4.604, "b": 5.205, "c": 8.642}, "sites": [["Mg", "4e", 0, 0, 0.1838], ["Zn", "2c", 0, 0.5, 0], ["F", "4g", 0.2016, 0.1639, 0], ["F", "8h", 0.2352, 0.6731, 0.1721]], "relaxed_in": "r²SCAN", "starting_structure": "a calculated one from the Alexandria database"}, "ground_state": {"method": "r²SCAN", "program": "dft", "energy_above_hull_meV_per_atom": 45, "magnetic_order": "none"}, "notes_on_the_results": {"notes": ["Without the coupling, neither edge is a threefold level that lies clear of the other bands, so no split-off energy is given."]}, "run_times": {"this_property": ["r²SCAN+SOC single point with band energies (18 atoms, 48 k-points, with a search for the band edges over many further k-points): 18 s on 16 vCPUs (AMD EPYC)."]}}